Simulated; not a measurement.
{"formula": "Fe2Ni4Al27", "space_group": "P1", "property": "orbital make-up of the electronic states", "method": {"name": "r²SCAN, with Löwdin's projections of the states", "program": "our DFT code", "known_error": "In our tests on 61 crystals, our DFT code and VASP agreed within 0.05 eV on a centre and 1 point on a share nine times in ten, but another choice of orbitals often changes a share by 10 to 60% of itself, and typically moves a centre by 0.1 eV, or by 0.3 for an early metal's d and 0.7 for a metal's p."}, "notes": ["Our DFT code projects the states on free atoms' orbitals, made orthogonal by Löwdin's method, and our own script averages over energy, so counts and shares are approximate.", "A shell's centre is the mean energy of the middle 80% of its filled states, over all its element's atoms, and its marks are the means around their 10% and 90% points. Its count includes its share of the bonds, so a formally empty shell has one too.", "Energies are from the Fermi level, and states are counted down to −12 eV, or −17 for Al 3p. A shell may have gaps between its marks, so its centre is a mean and needn't be a level. Weight in a distant band can pull a mark far out, and the centre too.", "Densities of states are of both spins, and are converged to about 5%, except beside narrow peaks and in dips. Those at the Fermi level are averaged over about 0.1 eV, so beside a steep edge they take in its tail.", "The rest of the states lies in shells that aren't named, such as most elements' outer s, or in no orbital, as between the atoms. Most metals' empty p shells aren't projected on, so their neighbours' counts and shares take in part of that weight.", "The remaining notes are on the crystal's structure and ground state.", "r²SCAN puts the magnetic metals Cr, Fe and Co too low in energy beside many of their compounds, so one that has been made can seem unstable, most of all where that element is among its competing phases."], "values": {"filled_shells": {"Fe 3d": {"electrons_per_atom": 7.3, "centre_eV": -1.75, "lower_mark_eV": -3.5, "upper_mark_eV": -0.7}, "Ni 3d": {"electrons_per_atom": 8.9, "centre_eV": -3.07, "lower_mark_eV": -4.3, "upper_mark_eV": -1.9}, "Al 3p": {"electrons_per_atom": 2.1, "centre_eV": -4.3, "lower_mark_eV": -8.7, "upper_mark_eV": -1.0}}, "states_at_the_fermi_level_per_eV_per_atom": 0.24, "mean_states_per_eV_per_atom_in_ranges_from_the_fermi_level": {"−1.5 to 0 eV": 0.42, "−0.3 to 0 eV": 0.26, "0 to 0.3 eV": 0.25, "0 to 1.5 eV": 0.34}, "shares_at_the_fermi_level_percent": {"Al 3p": 54, "Fe 3d": 15, "Ni 3d": 10, "the rest": 22}, "states_at_the_fermi_level_per_eV_per_atom_of_its_element": {"Fe 3d": 0.59, "Ni 3d": 0.2, "Al 3p": 0.16}}, "structure": {"cell": {"a": 6.173, "b": 6.24, "c": 25.546, "alpha": 90.09, "beta": 95.43, "gamma": 90.01}, "sites": [["Fe", "1a", 0, 0, 0], ["Fe", "1a", 0.0008, 0.9989, 0.3339], ["Fe", "1a", 0.002, 0.0007, 0.6668], ["Fe", "1a", 0.4732, 0.4989, 0.2776], ["Ni", "1a", 0.0037, 0.2596, 0.8332], ["Ni", "1a", 0.0061, 0.2605, 0.5002], ["Ni", "1a", 0.4702, 0.5019, 0.9445], ["Ni", "1a", 0.4735, 0.5028, 0.611], ["Ni", "1a", 0.4736, 0.7638, 0.4448], ["Ni", "1a", 0.4735, 0.7617, 0.1112], ["Ni", "1a", 0.4741, 0.7633, 0.7777], ["Ni", "1a", 0.9998, 0.2617, 0.1662], ["Al", "1a", 0.1224, 0.6876, 0.3865], ["Al", "1a", 0.1256, 0.6885, 0.0534], ["Al", "1a", 0.1273, 0.6882, 0.7195], ["Al", "1a", 0.1277, 0.578, 0.8873], ["Al", "1a", 0.13, 0.5788, 0.5537], ["Al", "1a", 0.1319, 0.5745, 0.2223], ["Al", "1a", 0.1351, 0.3466, 0.9772], ["Al", "1a", 0.1377, 0.3467, 0.6436], ["Al", "1a", 0.1381, 0.9081, 0.478], ["Al", "1a", 0.1392, 0.907, 0.8116], ["Al", "1a", 0.1424, 0.9123, 0.1454], ["Al", "1a", 0.1453, 0.3419, 0.3101], ["Al", "1a", 0.327, 0.8542, 0.9666], ["Al", "1a", 0.3288, 0.8551, 0.6331], ["Al", "1a", 0.329, 0.8432, 0.301], ["Al", "1a", 0.332, 0.413, 0.7994], ["Al", "1a", 0.3333, 0.4127, 0.1337], ["Al", "1a", 0.3326, 0.4137, 0.4652], ["Al", "1a", 0.3408, 0.0745, 0.3892], ["Al", "1a", 0.3416, 0.0773, 0.0561], ["Al", "1a", 0.342, 0.0787, 0.7227], ["Al", "1a", 0.3499, 0.1844, 0.8903], ["Al", "1a", 0.3526, 0.1859, 0.5564], ["Al", "1a", 0.3515, 0.1872, 0.2244], ["Al", "1a", 0.5207, 0.7704, 0.2096], ["Al", "1a", 0.5237, 0.4959, 0.373], ["Al", "1a", 0.5236, 0.4921, 0.0413], ["Al", "1a", 0.5258, 0.4921, 0.7077], ["Al", "1a", 0.5273, 0.7737, 0.5414], ["Al", "1a", 0.5259, 0.7727, 0.875], ["Al", "1a", 0.6454, 0.0921, 0.1468], ["Al", "1a", 0.6466, 0.0966, 0.8123], ["Al", "1a", 0.6483, 0.0976, 0.4786], ["Al", "1a", 0.6529, 0.1669, 0.6447], ["Al", "1a", 0.6513, 0.1663, 0.9785], ["Al", "1a", 0.6534, 0.173, 0.3114], ["Al", "1a", 0.7311, 0.8893, 0.3872], ["Al", "1a", 0.737, 0.8852, 0.7216], ["Al", "1a", 0.7384, 0.8849, 0.0558], ["Al", "1a", 0.7401, 0.3892, 0.2232], ["Al", "1a", 0.7412, 0.3883, 0.5554], ["Al", "1a", 0.7401, 0.3872, 0.8894], ["Al", "1a", 0.8206, 0.6737, 0.2993], ["Al", "1a", 0.8259, 0.5897, 0.4638], ["Al", "1a", 0.8262, 0.6736, 0.9663], ["Al", "1a", 0.8275, 0.5905, 0.7981], ["Al", "1a", 0.8287, 0.675, 0.6323], ["Al", "1a", 0.8302, 0.594, 0.1321], ["Al", "1a", 0.9456, 0.9964, 0.9045], ["Al", "1a", 0.9486, 0.9977, 0.5711], ["Al", "1a", 0.9498, 0.269, 0.0687], ["Al", "1a", 0.951, 0.2691, 0.7352], ["Al", "1a", 0.9505, 0.9958, 0.2381], ["Al", "1a", 0.9539, 0.2697, 0.4017]], "relaxed_in": "r²SCAN", "starting_structure": "a calculated one from the Materials Project"}, "ground_state": {"method": "r²SCAN", "program": "our DFT code", "energy_above_hull_meV_per_atom": 2, "magnetic_order": "none"}, "notes_on_the_results": {"notes": ["Within 1.5 eV of the Fermi level the density of states, per eV and atom and averaged over about 0.1 eV, is highest (0.64) at the lower end of that range. Within 1.5 eV of the Fermi level it is lowest (0.24) at +0.05 eV."]}, "run_times": {"this_property": ["Our DFT code, r²SCAN single point with density of states (66 atoms, 108 k-points, 363-point k-mesh for the density of states): 33 min on 16 vCPUs (Intel Xeon)."]}}